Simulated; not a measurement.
{"formula": "KPbSb", "space_group": "P6_3mc", "property": "Mössbauer parameters", "of": {"nucleus": "121Sb"}, "method": {"name": "r²SCAN+rVV10", "program": "dft", "known_error": "In our tests its isomer shifts missed 16 measured ones by 0.5 mm/s on average, and its quadrupole couplings missed 83 measured ones of various elements, three of them Sb's, by 10% in the median."}, "notes": ["The parameters are for atoms at rest. Velocities are for the γ ray of 37.13 keV. The coupling is eQVzz, for the ground level's tabulated quadrupole moment Q of −543 mb (Stone, IAEA, INDC(NDS)-0833, 2021).", "The isomer shift is against InSb, from the density at the nucleus by a straight line that is fitted to the measured shifts of 16 sites. In our tests that line put InSb itself at +0.47 mm/s, and not at zero. How well it ranks similar crystals hasn't been tested.", "Spin–orbit coupling is left out, which can move the gradients at and beside Pb and Sb. In our tests it moved some heavy elements' by next to nothing, and Bi's in Bi₂Se₃ by over half.", "The remaining notes are on the crystal's structure and ground state.", "The ground state's two gaps alone don't show whether spin–orbit coupling has inverted the bands.", "Without spin–orbit coupling, the gap in r²SCAN+rVV10 of a compound of Pb, Bi or Po can be far wider than the real one, as it is in PbTe and Bi₂Te₃.", "With spin–orbit coupling a gap in r²SCAN+rVV10 is usually too narrow, unless the bands are inverted, so it needn't be nearer the real one than the gap without."], "structure": {"cell": {"a": 4.538, "c": 12.537}, "sites": [["K", "2b", "1/3", "2/3", 0], ["Pb", "2a", 0, 0, 0.2033], ["Sb", "2b", "1/3", "2/3", 0.319]], "relaxed_in": "r²SCAN+rVV10", "starting_structure": "a calculated one, made by putting other elements into a structure from the Materials Project or the Crystallography Open Database and relaxing it with the learned potential PET-OMat"}, "values": {"sites": {"Sb": {"isomer_shift_mm_per_s": -0.37, "quadrupole_coupling_mm_per_s": 5.52, "Vzz_1e21_V_per_m2": -12.6, "asymmetry": 0, "Vzz_axis": "along c"}}}, "ground_state": {"method": "r²SCAN+rVV10", "program": "dft", "energy_above_hull_meV_per_atom": 0, "magnetic_order": "none"}, "notes_on_the_results": {"notes": ["By Löwdin's projections, Sb's valence shell holds 1.67 s and 3.70 p electrons, of which the p orbital along the axis of Vzz holds 1.39 electrons, and the two across it 1.16 each on average. These counts move charge from anions to cations, so they compare only between sites with like neighbours, and to about 0.03 electron. In our tests such counts followed large changes of a gradient, but not always those of about 10%. In a few test crystals an s electron was worth about −19 mm/s of shift, and a p electron +1."]}, "run_times": {"this_property": ["r²SCAN+rVV10 single point with electric field gradients (6 atoms, 192 k-points): 22 s on 4 vCPUs (Intel Xeon).", "r²SCAN+rVV10 single point (6 atoms, 192 k-points): 26 s on 4 vCPUs (Intel Xeon).", "Together these used 3.2 vCPU-minutes."]}}